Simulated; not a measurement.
{"formula": "Mn(SO4)2", "space_group": "P-1", "property": "orbital make-up of the electronic states", "method": {"name": "r²SCAN+U+rVV10 (U = 1.7 eV on Mn), with Löwdin's projections of the states", "program": "our DFT code", "known_error": "In our tests on eleven compounds of Cr to Ni, VASP's U, which acts on other orbitals than our DFT code's, gave the d states 1 to 9 points more of the valence edge, in one made the lowest empty state another band's, and moved the d states' centre up by up to 0.4 eV and the anion's p down by up to 0.6 in the five where those were compared, while another choice of orbitals often changes a share by 10 to 60% of itself."}, "notes": ["Our DFT code projects the states on free atoms' orbitals, made orthogonal by Löwdin's method, and our own script averages over energy, so counts and shares are approximate.", "A shell's centre is the mean energy of the middle 80% of its filled states, over all its element's atoms, and its marks are the means around their 10% and 90% points. Its count includes its share of the bonds, so a formally empty shell has one too.", "What a shell has below the lowest energy that is counted, as in the 2s bands of N, O and F, is left out, so its count can be short.", "Energies are from the valence-band top, and states are counted down to −12 eV. A shell may have gaps between its marks, so its centre is a mean and needn't be a level. Weight in a distant band can pull a mark far out, and the centre too.", "The U lowers the filled states of the shell that it acts on and raises the empty ones, so these figures depend on its size.", "The shares of the highest filled and the lowest empty state are means over any states that are degenerate with them. Those within 0.3 eV can differ, since a flatter band nearby can outweigh that state.", "The rest of the states lies in shells that aren't named, such as most elements' outer s, or in no orbital, as between the atoms. Most metals' empty p shells aren't projected on, so their neighbours' counts and shares take in part of that weight.", "The remaining notes are on the crystal's structure and ground state.", "In our tests on oxides, the gap in r²SCAN with a U missed measured ones by 0.5 eV on average, and was about as often too wide as too narrow.", "r²SCAN+U+rVV10 can choose the wrong magnetic order, or give one to a crystal that really has none."], "caution": "The crystal's structure or ground state is in some doubt; see the notes after the results.", "values": {"filled_shells": {"Mn 3d": {"electrons_per_atom": 4.8, "centre_eV": -4.28, "lower_mark_eV": -7.5, "upper_mark_eV": -1.4}, "S 3p": {"electrons_per_atom": 1.2, "centre_eV": -6.17, "lower_mark_eV": -8.0, "upper_mark_eV": -2.6}, "O 2p": {"electrons_per_atom": 4.8, "centre_eV": -3.05, "lower_mark_eV": -7.6, "upper_mark_eV": -0.4}}, "shares_within_0.3_eV_of_the_valence_band_top_percent": {"O 2p": 95, "Mn 3d": 3, "S 3p": 1, "the rest": 2}, "shares_within_0.3_eV_of_the_conduction_band_bottom_percent": {"Mn 3d": 50, "O 2p": 40, "S 3p": 2, "the rest": 8}, "shares_of_the_highest_filled_state_percent": {"O 2p": 96, "Mn 3d": 2, "the rest": 1}, "shares_of_the_lowest_empty_state_percent": {"Mn 3d": 48, "O 2p": 42, "S 3p": 2, "the rest": 8}}, "structure": {"cell": {"a": 4.595, "b": 4.764, "c": 6.584, "alpha": 88.56, "beta": 83.46, "gamma": 63.99}, "sites": [["Mn", "1a", 0, 0, 0], ["S", "2i", 0.3954, 0.3433, 0.7666], ["O", "2i", 0.2334, 0.2355, 0.9416], ["O", "2i", 0.2417, 0.8437, 0.2307], ["O", "2i", 0.3032, 0.3214, 0.5722], ["O", "2i", 0.3252, 0.6722, 0.829]], "relaxed_in": "r²SCAN+U+rVV10 (U = 1.7 eV on Mn)", "starting_structure": "a calculated one from the Alexandria database"}, "ground_state": {"method": "r²SCAN+U+rVV10", "program": "our DFT code", "energy_above_hull_meV_per_atom": 24, "magnetic_order": "antiferromagnetic", "kind_of_order_is_decided_in_this_method": false}, "notes_on_the_results": {"notes": ["The remaining notes are on the crystal's structure and ground state.", "The crystal's relaxation began in space group P-3m1 with 11 atoms in the primitive cell, and didn't keep that symmetry.", "The magnetic order is undecided, since the lowest states are too close to rank with confidence.", "The gap depends on the order: in r²SCAN+U+rVV10, though on other k-points, another state, with a net moment of 3.0 μB per formula unit, has a gap that is about 0.1 eV narrower."]}, "run_times": {"this_property": ["Our DFT code, r²SCAN+U+rVV10 single point with density of states (22 atoms, 108 k-points, 910-point k-mesh for the density of states, spin-polarised): 2.0 min on 16 vCPUs (Intel Xeon)."]}}